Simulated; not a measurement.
{"formula": "Pu2(CN2)N2", "space_group": "P-3m1", "property": "magnetic ground state among collinear orders", "method": {"name": "r²SCAN", "program": "dft", "known_error": "On compounds of Ce, Yb and the actinides in our tests, it told rightly whether a magnet has a net moment or is an antiferromagnet in 29 of 41, and gave moments to 30 of 43 that have no magnetic order."}, "notes": ["The moments are spins alone, and a site's is that within a sphere whose radius is about 0.4 of its atom's shortest bond.", "A label such as N2 counts that element's sites, in the structure's order.", "A partly filled 5f shell has several states in r²SCAN, and a calculation can end in one that is up to 0.1 eV per atom above the lowest, with another gap and another ranking of the magnetic orders.", "The moments on plutonium are the spins alone, without the orbital moment, which opposes the spin and is usually as large or larger. The real moments on plutonium, and their order, may be quite different, or they may vanish.", "r²SCAN puts the filled 5f levels of plutonium too high and the empty ones too low, so the real gap may be much wider than r²SCAN's. Spin–orbit coupling, which is left out, splits the 5f bands of plutonium, and may change the band gap markedly."], "structure": {"cell": {"a": 3.809, "c": 8.139}, "sites": [["Pu", "2d", "1/3", "2/3", 0.3264], ["C", "1a", 0, 0, 0], ["N", "2c", 0, 0, 0.1509], ["N", "2d", "1/3", "2/3", 0.6014]], "relaxed_in": "r²SCAN", "starting_structure": "a guess, made by putting other elements into another crystal's structure, and relaxing or resizing it with learned potentials"}, "values": {"magnetic_order": "ferromagnetic", "kind_of_order_is_decided_in_this_method": true, "net_moment_μB_per_formula_unit": 8.0, "magnetisation_T": 0.91, "site_moments_μB": {"Pu": 3.66, "N2": [-0.19, -0.23]}, "list_of_orders": null}, "ground_state": {"method": "r²SCAN", "program": "dft", "energy_above_hull_meV_per_atom": null}, "notes_on_the_results": {"notes": ["This is the lowest state found from 13 collinear starts. With the two compared states relaxed and with the full k-points, the best other state lies 3.9 meV per Pu higher.", "The runs that ranked the magnetic orders may have filled the f orbitals differently, so the energies of the first, rougher runs aren't listed.", "An order of the f orbitals strains the crystal by up to 0.8% and shifts atoms by up to 0.06 Å, which is averaged out in the structure that is given. Before that averaging, half of Pu has 7 N at 2.24 to 2.67 Å and half has 7 N (4 at 2.23 to 2.28 and 3 at 2.61 to 2.62 Å).", "The f electrons can settle in several states here, and a plain start needn't reach the lowest. So after a first relaxation and search of the magnetic orders, the DFT code searched for it, on coarse settings and with no symmetry imposed. The r²SCAN structure and order were then found again, starting from that search's orbitals, which may have less symmetry than the structure that is given. A lower state may still exist, as in a larger cell. The starts and orders that this record tells of are the second search's. Each search of the orbitals was also tried with a negligible U, of 10⁻⁶ eV, which can change where it ends. The crystal isn't compared with competing phases, since their orbitals weren't searched in that way. The ground state wasn't run with spin–orbit coupling, since such a run can't be started from chosen orbitals here."]}}